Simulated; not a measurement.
{"series": "Capture at the levels of As_B in zinc-blende BAs", "what_changes": "the charge", "about": "These values are gathered from the members' own records, and the series may have further members that aren't given here. A pair of members is compared in the methods that have both. The methods disagree on it if two put it in opposite orders, each by more than any stated margin, and it's otherwise too close to tell if one is within that margin. Signs are counted likewise. A percentage is null where the mean size is within the margin. Agreement between methods doesn't show that they're right.", "quantities": [{"quantity": "the level above the valence band, in eV", "methods_and_checks": ["DFT, in supercells of 120 to 224 sites, with the screened hybrid HSE06, r²SCAN with 1/ε∞ of exact exchange (DD-r²SCAN), the middle-range hybrid HISS and plain r²SCAN. Each has its own band edges and its own curves, along the line between the two charges' minima. A small v is a vacancy. HSE06's levels passed their lab check, missing 55 measured ones, mostly in Si, Ge and GaN, by 0.13 eV on average (10% of the gap), while HISS's and r²SCAN's failed it. HSE06's differences within a host missed by 0.14 eV, nearly their own mean size, its only three in oxides were about 0.4 eV too shallow, and no gate oxide or silicon nitride was checked."], "members": [{"member": "(+2/+1)", "HSE06": 0.84, "DD-r²SCAN": 0.8, "HISS": 1.14, "r²SCAN": 0.47}, {"member": "(+1/0)", "HSE06": 1.29, "DD-r²SCAN": 1.28, "HISS": 1.61, "r²SCAN": 0.93}], "agreement": {"margin": 0.03, "all methods": {"on_each_member's_sign": {"agree": 2, "disagree": 0}, "on_each_pair's_order": {"agree": 1, "disagree": 0}}, "DD-r²SCAN against HSE06": {"on_each_member's_sign": {"agree": 2, "disagree": 0}, "on_each_pair's_order": {"agree": 1, "disagree": 0}, "mean_difference": -0.025, "mean_absolute_difference_as_percent_of_the_mean_size": 2.3, "mean_absolute_difference_in_changes_between_members_as_percent_of_their_mean_size": 6.7}, "HISS against HSE06": {"on_each_member's_sign": {"agree": 2, "disagree": 0}, "on_each_pair's_order": {"agree": 1, "disagree": 0}, "mean_difference": 0.31, "mean_absolute_difference_as_percent_of_the_mean_size": 29.1, "mean_absolute_difference_in_changes_between_members_as_percent_of_their_mean_size": 4.4}, "r²SCAN against HSE06": {"on_each_member's_sign": {"agree": 2, "disagree": 0}, "on_each_pair's_order": {"agree": 1, "disagree": 0}, "mean_difference": -0.365, "mean_absolute_difference_as_percent_of_the_mean_size": 34.3, "mean_absolute_difference_in_changes_between_members_as_percent_of_their_mean_size": 2.2}}}, {"quantity": "the mean of the two charges' relaxation energies, in eV", "methods_and_checks": ["DFT, in supercells of 120 to 224 sites, with the screened hybrid HSE06, r²SCAN with 1/ε∞ of exact exchange (DD-r²SCAN), the middle-range hybrid HISS and plain r²SCAN. Each has its own band edges and its own curves, along the line between the two charges' minima. A small v is a vacancy. These missed their lab check: 20 in HSE06, mostly in GaN, were too large by 0.17 eV on average (53% of their mean), as an offset and not a factor, though changes within a host were good to 28%."], "members": [{"member": "(+2/+1)", "HSE06": 0.07, "DD-r²SCAN": 0.08, "HISS": 0.08, "r²SCAN": 0.07}, {"member": "(+1/0)", "HSE06": 0.06, "DD-r²SCAN": 0.06, "HISS": 0.06, "r²SCAN": 0.05}], "agreement": {"margin": 0.03, "all methods": {"on_each_member's_sign": {"agree": 2, "disagree": 0}, "on_each_pair's_order": {"agree": 0, "disagree": 0, "too_close_to_tell": 1}}, "DD-r²SCAN against HSE06": {"on_each_member's_sign": {"agree": 2, "disagree": 0}, "on_each_pair's_order": {"agree": 0, "disagree": 0, "too_close_to_tell": 1}, "mean_difference": 0.005, "mean_absolute_difference_as_percent_of_the_mean_size": 7.7, "mean_absolute_difference_in_changes_between_members_as_percent_of_their_mean_size": null}, "HISS against HSE06": {"on_each_member's_sign": {"agree": 2, "disagree": 0}, "on_each_pair's_order": {"agree": 0, "disagree": 0, "too_close_to_tell": 1}, "mean_difference": 0.005, "mean_absolute_difference_as_percent_of_the_mean_size": 7.7, "mean_absolute_difference_in_changes_between_members_as_percent_of_their_mean_size": null}, "r²SCAN against HSE06": {"on_each_member's_sign": {"agree": 2, "disagree": 0}, "on_each_pair's_order": {"agree": 0, "disagree": 0, "too_close_to_tell": 1}, "mean_difference": -0.005, "mean_absolute_difference_as_percent_of_the_mean_size": 7.7, "mean_absolute_difference_in_changes_between_members_as_percent_of_their_mean_size": null}}}]}